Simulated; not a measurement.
{"formula": "KTlPtF6", "space_group": "P-31c", "property": "spin–orbit splittings at the band edges", "method": {"name": "r²SCAN with spin–orbit coupling", "program": "dft", "known_error": "In our tests on 11 semiconductors with no atom heavier than tellurium, r²SCAN's split-off energies were typically 5% under the measured ones (in Carrier and Wei, arXiv:cond-mat/0403409), while its gaps are usually too narrow, and its spin splittings have had only one test against measurement (Sakano et al., arXiv:1205.3005)."}, "notes": ["The bands, and so the gap, were made self-consistent with spin–orbit coupling, with no atom moved.", "The crystal has an inversion, which with time reversal keeps every level twofold, so no band's spins are split.", "Coordinates of k are in the reciprocal axes of the conventional cell.", "The remaining notes are on the crystal's structure and ground state.", "In our tests on compounds of Rh, Ir, Pd, Pt or Au with oxygen or a halogen, the gap in r²SCAN was typically 30 to 50% narrower than HSE06's, which may itself be too wide."], "values": {"r²SCAN_gap_without_the_coupling_eV": 2.82, "r²SCAN_gap_with_the_coupling_eV": 2.73, "valence_top_at": "near k = (0.67, −0.33, 0.33)", "conduction_bottom_at": "M", "valence_spin_splitting_meV": 0, "valence_spin_splitting_coefficient_α_eV_Å": 0, "conduction_spin_splitting_meV": 0, "conduction_spin_splitting_coefficient_α_eV_Å": 0}, "structure": {"cell": {"a": 6.461, "c": 9.133}, "sites": [["K", "2c", "1/3", "2/3", 0.25], ["Tl", "2b", 0, 0, 0], ["Pt", "2d", "2/3", "1/3", 0.25], ["F", "12i", 0.0821, 0.4157, 0.6318]], "relaxed_in": "r²SCAN", "starting_structure": "a calculated one from the Alexandria database"}, "ground_state": {"method": "r²SCAN", "program": "dft", "energy_above_hull_meV_per_atom": 43, "magnetic_order": "none"}, "notes_on_the_results": {"notes": ["Without the coupling, neither edge is a threefold level that lies clear of the other bands, so no split-off energy is given."]}, "run_times": {"this_property": ["r²SCAN+SOC single point with band energies (18 atoms, 24 k-points, with a search for the band edges over many further k-points): 15 s on 16 vCPUs (Intel Xeon)."]}}